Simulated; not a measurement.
{"formula": "Ba3Al4O9", "space_group": "P-1", "property": "point defect", "of": {"defect": "F on O's site", "site": ["O", "2i", 0.0386, 0.7902, 0.371]}, "method": {"name": "r²SCAN supercell at one k-point, searched from several starting structures in PBEsol, relaxed in VASP, given its energies by single points in our DFT code, corrected for its size, and set against HSE06's band edges", "program": "VASP 6.6.1 for the supercells' structures, with our DFT code for their energies, our DFT code for the band edges and the permittivity, and pydefect 0.10.1 for the correction", "known_error": "Twenty donors' levels were 0.15 eV from measured ones on average, but the seven deeper than 0.1 eV were 0.4 off and the worst 1.4; formation energies were 0.5 eV off for Schottky and Frenkel pairs, nearly all in halides, and a like calculation of neutral oxygen vacancies was 0.8 eV off. All those tests but the oxygen vacancies' had VASP's energies for the supercells, and not our DFT code's. The cells weren't relaxed again in our DFT code, which would usually change the energies only slightly."}, "notes": ["The remaining notes are on the crystal's structure and ground state.", "The gap in r²SCAN is typically 20 to 30% too narrow, by our tests."], "caution": "Some of these results are doubtful; see the notes after them.", "values": {"host_band_gap_eV": 5.42, "stable_charges": [1, 0], "further_charges_may_be_stable": true, "transition_levels": [{"charges": "+1/0", "above_valence_band_eV": null, "below_conduction_band_eV": null}], "formation_energy_with_fermi_level_at_valence_band_top_eV": {"+1": -3.38, "0": null, "-1": 6.93}, "formation_energy_with_fermi_level_in_mid_gap_eV": -0.67, "growth_for_these_energies": {"favours_the_defect": "most", "chemical_potentials_from_elements_at_0_K_eV": {"F": -6.3, "O": -5.59}, "in_equilibrium_with": ["solid BaAl₂O₄ from the Materials Project", "solid Ba₇Al₁₀ from the Materials Project", "solid Ba₃AlO₄F (structure by analogy)"]}, "unpaired_electrons": {"+1": 0, "0": 1}}, "structure": {"cell": {"a": 6.934, "b": 8.154, "c": 9.764, "alpha": 85.05, "beta": 73.61, "gamma": 73.7}, "sites": [["Ba", "2i", 0.0485, 0.0545, 0.1945], ["Ba", "2i", 0.1764, 0.5607, 0.1523], ["Ba", "2i", 0.3032, 0.2176, 0.4627], ["Al", "2i", 0.2607, 0.7221, 0.433], ["Al", "2i", 0.3338, 0.5581, 0.7323], ["Al", "2i", 0.414, 0.1848, 0.8057], ["Al", "2i", 0.4339, 0.8225, 0.9112], ["O", "2i", 0.0386, 0.7902, 0.371], ["O", "2i", 0.2044, 0.6995, 0.6196], ["O", "2i", 0.2317, 0.382, 0.7913], ["O", "2i", 0.2809, 0.0292, 0.8796], ["O", "2i", 0.2953, 0.6813, 0.8825], ["O", "2i", 0.3101, 0.2308, 0.1939], ["O", "2i", 0.3985, 0.5183, 0.3546], ["O", "2i", 0.4162, 0.7982, 0.0947], ["O", "2i", 0.4236, 0.8656, 0.3731]], "relaxed_in": "r²SCAN", "starting_structure": "a guess, made by putting other elements into another crystal's structure, and relaxing or resizing it with learned potentials"}, "ground_state": {"method": "r²SCAN", "program": "our DFT code", "energy_above_hull_meV_per_atom": 0, "magnetic_order": "none"}, "notes_on_the_results": {"notes": ["Charges from +1 to −1 were calculated, in a supercell of 96 atoms whose images lie 12.1 Å apart. There, at one mean-value k-point, away from Γ, VASP relaxed 14 defect structures with PBEsol, and then, with r²SCAN, the best at each charge that the defect held. A relaxation stops, often at its first step in the second functional, once it is predicted to gain under 4 meV more in the first or 8 meV in the second, and that gain is counted. One that runs out of steps may have up to 50 meV left. The size correction (after Kumagai and Oba) uses a static permittivity of 8.7 to 10.1 by axis. Of three sites it is on the one that is lowest at a charge of +1, by 0.89 and 0.92 eV in PBEsol. Its other charges were started only there, and on another site its levels may differ. Of the nine sites that O has, only three were calculated.", "Aligned by the mean electrostatic potential, HSE06's valence-band top lies 0.78 eV below r²SCAN's, and its conduction-band bottom 0.24 eV above r²SCAN's, whose gap is 4.40 eV with the supercell's settings. Unless it is said below, a deep level stays put while those edges move, so its depth changes by that edge's shift.", "The formation energies and levels are from single points in our DFT code with r²SCAN, at the same k-point, on the structures that VASP relaxed: the perfect cell's and the defect's at charges of +1, 0 and −1, and also as the trapped electron distorts it. The elements' energies are our DFT code's too, as the chemical potentials are. The structures, the spins, the orbitals that decide which states count and the relaxation that follows a capture are VASP's. So are r²SCAN's own gap and band edges above.", "It isn't known whether the defect can turn negative.", "At a charge of +1, it has 1 Al at 1.78 Å and 1 Ba at 2.63 Å, where O had 1 Al at 1.74 Å and 1 Ba at 2.48 Å. At a charge of 0 the defect has the localised electron. It is shared by two Ba, which close from 5.32 to 4.93 Å and hold 33% and 20% of its orbital.", "At a charge of −1 it or the atoms near it can rearrange, but the best such structure that was found misses being stable by 0.25 eV where it comes nearest: it has 1 Al at 2.11 Å and 3 Ba at 2.76 to 2.83 Å, where O had 1 Al at 1.74 Å and 2 Ba at 2.48 to 2.65 Å, and lies 1.8 Å off the site.", "The following capture's numbers are only for information, and aren't settled, since the energy of one of its two charges isn't. At a charge of 0 the defect can capture a hole from the valence-band top, which frees 4.64 eV. The atoms then move, by 5.2 amu^½ Å in mass-weighted distance, and give 0.94 eV to phonons, so the emission peaks at 3.70 eV. Of that relaxation, 0.37 eV is the correction for the cell's size, mostly for the ions' polarisation beyond it. The motion and its forces are only those within the cell. By the forces that set off that motion, the phonons' mean energy is 48 meV, and so the Huang–Rhys factor is 19. That makes the band 0.50 eV wide at half its height in the cold, and 0.58 eV at 300 K. The two states' parabolas cross 3.7 eV up, which is the classical barrier to capture without light. Any error in HSE06's gap passes into these energies.", "At a charge of 0 the electron is loosely trapped. In our tests such ones came out up to 1.1 eV deeper than in HSE06, so that charge's energy and levels aren't settled.", "These numbers aren't settled, and are only for information. With the Fermi level at the valence-band top, the formation energy came out at 1.26 eV at a charge of 0. A localised carrier's energy is from an orbital of the distorted cell without it, and moves with its band edge from r²SCAN to HSE06. Counted from the valence-band top, the runs put the level (+1/0) at 4.64 eV.", "F₂ and O₂ are taken as no richer than at 1000 K and 1 bar, and all else is at 0 K. With the Fermi level less than 3.38 eV above the valence-band top its energy is below zero, so it would form until it had pushed the Fermi level back.", "Only the nearest neighbours are listed, so longer bonds may be left out. HSE06 often makes so wide a gap too narrow, by a few tenths of an eV or, in the widest, by over 2 eV, so levels may lie further from one edge or both than is given, and one just inside the true gap may be missed. The edges' error also passes into the formation energies of charged states, and of those with a shallow or localised carrier."]}, "run_times": {"this_property": ["Our DFT code, r²SCAN single point (32 atoms, 24 k-points): 9 s on 16 vCPUs (AMD EPYC).", "Our DFT code, r²SCAN single point, 5 runs (96 atoms, 1 k-point): from 32 s to 2.4 min (spin-polarised) on 4 vCPUs (Intel Xeon), summing to 5.9 min.", "Our DFT code, HSE06 single point with band energies (32 atoms, 12 k-points, bands at 1 k-point): 2.8 min on 16 vCPUs (AMD EPYC).", "Our DFT code, r²SCAN single point with band energies (32 atoms, 48 k-points, bands at 4 k-points): 15 s on 16 vCPUs (AMD EPYC).", "Our DFT code, r²SCAN single point with band energies (32 atoms, 48 k-points, bands at 13 k-points): 2.8 min on 4 vCPUs (Intel Xeon).", "Our DFT code, r²SCAN DFPT Γ-point phonons, permittivity and Born charges with their ground state (32 atoms, 24 k-points, further k-points of its own for the field's response): 89 s on 16 vCPUs (AMD EPYC).", "pydefect, finite-size charge corrections, 18 runs: 2 to 4 s each on 4 vCPUs (AMD EPYC), summing to 47 s.", "Its runs, timed or not, include those on the perfect crystal, and any on an element, but not those behind its hull of competing phases."]}}